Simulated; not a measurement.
{"formula": "SnTe3O8", "space_group": "Ia-3", "property": "point defect", "of": {"defect": "Sb on Te's site"}, "method": {"name": "r²SCAN supercell at one k-point, searched from several starting structures in PBEsol, corrected for its size, and set against HSE06's band edges", "program": "VASP 6.6.1, with our DFT code for the band edges and the permittivity, and pydefect 0.10.1 for the correction", "known_error": "Twenty donors' levels were 0.15 eV from measured ones on average, but the seven deeper than 0.1 eV were 0.4 off and the worst 1.4, and localised holes were up to 0.8 eV too deep; formation energies were 0.5 eV off for Schottky and Frenkel pairs, nearly all in halides, and a like calculation of neutral oxygen vacancies was 0.8 eV off."}, "notes": ["Charges from +1 to −1 were calculated, in a supercell of 48 atoms whose images lie 9.7 Å apart. There, at one mean-value k-point, away from Γ, VASP relaxed eight defect structures with PBEsol, and then, with r²SCAN, the best at each charge that the defect held. A relaxation stops, often at its first step in the second functional, once it is predicted to gain under 4 meV more in the first or 8 meV in the second, and that gain is counted. One that runs out of steps may have up to 50 meV left. The size correction (after Kumagai and Oba) uses a static permittivity of 64.", "The remaining notes are on the crystal's structure and ground state.", "The gap in r²SCAN is typically 20 to 30% too narrow, by our tests."], "caution": "Some of these results are doubtful; see the notes after them.", "structure": {"cell": {"a": 11.256}, "sites": [["Sn", "8a", 0, 0, 0], ["Te", "24d", 0.2024, 0, 0.25], ["O", "16c", 0.1662, 0.1662, 0.1662], ["O", "48e", 0.0674, 0.1391, 0.5966]], "relaxed_in": "r²SCAN", "starting_structure": "a measured one from the Crystallography Open Database"}, "values": {"host_band_gap_eV": 4.65, "stable_charges": [1, 0, -1], "transition_levels": [{"charges": "+1/0", "above_valence_band_eV": null, "below_conduction_band_eV": null}, {"charges": "0/-1", "above_valence_band_eV": 1.78, "below_conduction_band_eV": 2.87, "kind": "hole localised at the defect"}], "formation_energy_with_fermi_level_at_valence_band_top_eV": {"+1": 0.28, "0": 1.4, "-1": 3.18}, "formation_energy_with_fermi_level_in_mid_gap_eV": 0.85, "growth_for_these_energies": {"favours_the_defect": "most", "chemical_potentials_from_elements_at_0_K_eV": {"Sb": -1.72, "Te": -0.46}, "in_equilibrium_with": ["solid SnO₂ from the Materials Project", "solid SbO₂ from the Materials Project"]}, "unpaired_electrons": {"+1": 0, "0": 1, "-1": 0}}, "ground_state": {"method": "r²SCAN", "program": "our DFT code", "energy_above_hull_meV_per_atom": 0, "magnetic_order": "none"}, "notes_on_the_results": {"notes": ["Aligned by the mean electrostatic potential, HSE06's valence-band top lies 0.57 eV below r²SCAN's, and its conduction-band bottom 0.26 eV above r²SCAN's, whose gap is 3.82 eV with the supercell's settings. These values leave out spin–orbit coupling, which narrows the ground state's gap by 0.05 eV. Unless it is said below, a deep level stays put while those edges move, so its depth changes by that edge's shift.", "The level (+1/0) isn't settled, since if the localised hole comes out too deep, it comes out too near the valence band. The crossing (+1/−1) doesn't depend on that, and lies 1.45 eV above the valence-band top. At the level (0/−1) the hole is localised on a single Sb (one with 4 O neighbours). Its energy is taken from the orbital that it empties, in the distorted cell with that orbital filled, since r²SCAN would spread it out, and moves with the valence-band top from r²SCAN to HSE06. In our tests holes that spread this far over their neighbours came out 0.2 to 0.3 eV too deep in a cell of the usual size.", "At a charge of −1, it has 4 O at 1.97 to 2.23 Å, where Te had 4 O at 1.88 to 2.13 Å. At a charge of +1, it has 4 O at 1.88 to 2.01 Å, where Te had 4 O at 1.88 to 2.13 Å. At a charge of 0 the defect has the localised hole. 38% of its orbital is on one Sb, with 40% in all on four O nearby. The Sb's 4 bonds to O, of 1.97 to 2.23 Å, shorten by between 0.06 and 0.11 Å.", "The following capture's numbers are only for information, and aren't settled, since the carrier is loosely trapped, and in GaN such a one's emission came out 0.8 eV too low. At a charge of 0 the defect can capture an electron from the conduction-band bottom, which frees 2.87 eV. The atoms then move, by 2.8 amu^½ Å in mass-weighted distance, and give 1.06 eV to phonons, so the emission peaks at 1.82 eV. Of that relaxation, 0.49 eV is the correction for the cell's size, mostly for the ions' polarisation beyond it. The motion and its forces are only those within the cell. By the forces that set off that motion, the phonons' mean energy is 63 meV, and so the Huang–Rhys factor is 17. That makes the band 0.61 eV wide at half its height in the cold, and 0.66 eV at 300 K. The two states' parabolas cross 0.78 eV up, which is the classical barrier to capture without light. Any error in HSE06's gap passes into these energies.", "By this method a hole also traps itself in the perfect crystal, by 0.71 eV, so no more than the rest of its depth binds it to the defect.", "These numbers aren't settled, and are only for information. Counted from the valence-band top, the runs put the level (+1/0) at 1.13 eV.", "O₂ is taken as no richer than at 1000 K and 1 bar, and all else is at 0 K. With the Fermi level less than 1.47 eV below the conduction-band bottom its energy is below zero, so it would form until it had pushed the Fermi level back.", "Only the nearest neighbours are listed, so longer bonds may be left out. HSE06 often makes so wide a gap too narrow, by a few tenths of an eV or, in the widest, by over 2 eV, so levels may lie further from one edge or both than is given, and one just inside the true gap may be missed. The edges' error also passes into the formation energies of charged states, and of those with a shallow or localised carrier."]}, "run_times": {"this_property": ["Our DFT code, r²SCAN single point (48 atoms, 3×3×3 k-mesh): 22 s on 4 vCPUs (Intel Xeon).", "Our DFT code, HSE06 single point (48 atoms, 2×2×2 k-mesh): 2.0 min on 16 vCPUs (Intel Xeon).", "Our DFT code, r²SCAN single point with band energies (48 atoms, 3×3×3 k-mesh, bands at 4 k-points): 21 s on 16 vCPUs (AMD EPYC).", "Our DFT code, r²SCAN DFPT Γ-point phonons, permittivity and Born charges with their ground state (48 atoms, 3×3×3 k-mesh, further k-points of its own for the field's response): 3.2 min on 16 vCPUs (AMD EPYC).", "pydefect, finite-size charge corrections, 14 runs: 2 to 3 s each on 4 vCPUs (AMD EPYC), summing to 39 s.", "Its runs, timed or not, include those on the perfect crystal, and any on an element, but not those behind its hull of competing phases."]}}